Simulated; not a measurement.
{"formula": "Hf8RhCu3", "space_group": "P4/mmm", "property": "optical response and colour of a metal", "method": {"name": "r²SCAN", "program": "dft", "known_error": "In our tests on 21 metals, its reflectance near 633 nm missed the measured one by 4 percentage points in the median, but by 19 to 28 in copper, TiN and AuAl₂, and in an earlier test by 38 in VN."}, "notes": ["The spectrum is that of independent particles, without local fields or spin–orbit coupling. The free electrons' damping isn't calculated, but taken as 0.1 eV. The transitions between bands are smeared by 0.1 eV, and their lifetimes, which would smooth peaks and dips, are left out.", "A reflectance is a flat surface's at normal incidence, and the colour is that of its mirror reflection in daylight. They and ε are means over polarisations. The film is free-standing and has that mean ε, and the sunlight is AM1.5G. The sphere is far smaller than the wavelength, and a value for a range is a mean over photon energy.", "r²SCAN puts the filled d bands of Cu too high, so any transitions from them begin too low, in a true metal by some tenths of an eV.", "The lowest plasmon is taken as the first energy at which ε₁ rises through zero with an ε₂ under 2, or under 5 if that zero is sharp. The strongest peak of energy loss can lie far higher. Over 8 eV ε₁ often grazes zero, so the plasmon can be many eV wide, and another zero could have counted. Its energy hasn't been tested against measurement."], "values": {"unscreened_plasma_energy_of_free_electrons_eV": 3.32, "least_unscreened_plasma_energy_over_polarisations_eV": 1.85, "polarisation_of_plasmon_and_onset": "across c", "lowest_plasmon_eV": 15.99, "interband_onset_eV": null, "reflectance_percent": {"450 nm": 53, "550 nm": 53, "633 nm": 52, "650 nm": 52}, "permittivity_at_633_nm": {"ε1": 2.6, "ε2": 20}, "interband_ε2": {"0.5 eV": 63, "0.75 eV": 46, "1 eV": 38, "1.25 eV": 32, "1.5 eV": 24, "2 eV": 20, "3 eV": 17, "5 eV": 10}, "colour_CIELAB": {"L*": 77, "a*": 0, "b*": -1, "C*": 1}, "sunlight_absorbed_by_an_opaque_piece_percent": 42, "daylight_through_a_10_nm_film_percent": 22, "width_of_hyperbolic_range_eV": 0.0, "absorption_of_a_small_sphere_in_water_um2_per_um3": {"400 to 700 nm": 13, "700 to 1350 nm": 5.4}, "mean_interband_ε2_from_800_to_2500_nm": 39}, "structure": {"cell": {"a": 3.187, "c": 21.961}, "sites": [["Hf", "2g", 0, 0, 0.1702], ["Hf", "2g", 0, 0, 0.3273], ["Hf", "2h", 0.5, 0.5, 0.0764], ["Hf", "2h", 0.5, 0.5, 0.4216], ["Rh", "1a", 0, 0, 0], ["Cu", "1b", 0, 0, 0.5], ["Cu", "2h", 0.5, 0.5, 0.2488]], "relaxed_in": "r²SCAN", "starting_structure": "a calculated one, made by putting other elements into a structure from the Materials Project or the Crystallography Open Database and relaxing it with the learned potential PET-OMat"}, "ground_state": {"method": "r²SCAN", "program": "dft", "energy_above_hull_meV_per_atom": 3, "magnetic_order": "none"}, "notes_on_the_results": {"notes": ["The free electrons' plasma energy is 3.32 eV (3.8 across c and 1.8 along c). The plasmon is given for light polarised across c, where the crystal conducts best. That polarisation's ε₁ first rises through zero at 0.95 eV, but with an ε₂ of 35 that is too damped to count as a plasmon. The lowest zero that is sharp, or has little loss, is the plasmon at 15.99 eV.", "For light polarised across c, the ε₂ of the transitions between bands is already over 1 at 0.3 eV, the lowest energy that is looked at, so no onset is given. A clear window, in which it stays under 1 just above the plasmon, is looked for only where the plasmon lies under 5 eV.", "At 633 nm, by axis, ε is 5.8 + 19i across c and −4.0 + 22i along c. Depending on the polarisation, it reflects 49% across c and 59% along c, a contrast of 9 points by the unrounded values.", "The absorption of a small sphere of it in water has no strong, clear peak between 0.5 and 5 eV, but rises to 50 μm² per μm³ by 5 eV. The sphere's plasmon needs ε₁ near −3.5 and a small ε₂.", "From 1.60 eV to 2.63 eV, ε₁ is negative for one polarisation and positive for another, and that is the widest of several such stretches. But to count as hyperbolic it has to be larger in size than ε₂ in both, and no such range is 0.05 eV wide. Within that stretch it comes nearest at 1.96 eV, where ε is 5.8 + 19i across c and −3.9 + 22i along c."]}, "run_times": {"this_property": ["r²SCAN single point with independent-particle optics (12 atoms, 256 k-points, 64-point k-mesh for the optics, 255 bands, k·p interpolation between the k-points): 3.4 min on 4 vCPUs (Intel Xeon)."]}}